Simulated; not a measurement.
{"formula": "SrAgW2O8", "space_group": "P-1", "property": "relaxed structure and formation energy", "method": {"name": "r²SCAN", "program": "dft", "known_error": "On oxides and halides in our tests, it missed measured formation enthalpies by 0.07 eV per atom and volumes by 1% on average. Its competing phases and elements may have used one too. Put on one zero, their energies agreed within 0.13 meV per atom in nine of ten, but about one magnetic run in fifty ended in another state."}, "notes": ["A learned potential took the relaxation's first steps, and DFT finished it. No distortion of lower symmetry was looked for, except any that an order of spins or orbitals brings, so the crystal may be unstable against one.", "The values with spin–orbit coupling rest on a further run, with no atom moved and the spins started along c. All the others leave it out.", "The hull is built from a list of measured and predicted phases of these elements, in the same method. Most of those were relaxed by a learned potential and then loosely by DFT, which in a few left the potential's cell as it was.", "In our tests the cohesive energies of 22 transition metals missed by 0.4 eV per atom on average, and a compound carries its elements' errors in proportion.", "A label such as O1 counts that element's sites, in the structure's order.", "The formation energy is relative to fcc Ag, fcc Sr (ferromagnetic in r²SCAN, unlike the real metal; the moments lower that metal by about 8 meV per Sr atom), bcc W and O₂ molecules.", "Our list of phases has no other structure of this formula, so none was compared.", "Its gap is called direct or indirect in the zone of the magnetic cell, which is twice as large as the crystal's primitive cell and folds its bands.", "r²SCAN can choose the wrong magnetic order, or give one to a crystal that really has none."], "caution": "Some of these results are doubtful; see the notes after them.", "values": {"formation_energy_eV_per_atom": -2.206, "energy_above_hull_meV_per_atom": 41, "cohesive_energy_eV_per_atom": 5.82, "band_gap_eV": 0.42, "gap_is_direct": false, "least_direct_gap_eV": 0.69, "density_g_per_cm3": 6.84, "volume_Å3_per_atom": 13.99, "magnetic_order": "antiferromagnetic", "kind_of_order_is_decided_in_this_method": true, "net_moment_μB_per_formula_unit": 0.0, "formation_energy_with_spin_orbit_eV_per_atom": -2.197, "band_gap_with_spin_orbit_eV": 0.42, "dimensions_of_bonding": 3, "is_polar": false, "nearest_neighbours_Å": {"W–O": 1.75, "Ag–O": 2.1, "Sr–O": 2.45}, "neighbours": {"Ag": "6 O (2 at 2.10, 2 at 2.23 and 2 at 2.86 Å) [2 more O at 3.36 Å]", "Sr": "6 O (2 at 2.45, 2 at 2.47 and 2 at 2.67 Å) [SrO₆ octahedron, angles 77 to 103°; 2 more O at 3.23 Å]", "W": "6 O at 1.75 to 2.19 Å [WO₆ octahedron, uneven bonds, angles 69 to 105°]", "O1": "2 W at 1.86 and 2.19 Å (107° apart), 1 Sr at 2.45 Å and 1 Ag at 2.86 Å", "O2": "1 W at 1.81 Å, 1 Ag at 2.23 Å (W–O–Ag 120°) and 1 Sr at 2.67 Å", "O3": "1 W at 1.75 Å and 1 Sr at 2.47 Å", "O4": "2 W at 1.96 and 2.14 Å and 1 Ag at 2.10 Å"}, "shortest_distances_of_other_pairs_Å": {"W–W": 3.26, "Ag–W": 3.5, "Sr–W": 3.75, "Ag–Sr": 3.96}, "lowest_mixture_of_other_formulas": [{"formula": "SrWO4", "space_group": "I4_1/a", "share_of_atoms": 0.5, "formation_energy_eV_per_atom": -2.89, "structure_is_from": "the Materials Project"}, {"formula": "Ag2W2O7", "space_group": "P-1", "share_of_atoms": 0.458, "formation_energy_eV_per_atom": -1.746, "structure_is_from": "the Materials Project"}, {"formula": "O2", "space_group": "C2/m", "share_of_atoms": 0.042, "formation_energy_eV_per_atom": -0.028, "structure_is_from": "the Materials Project"}], "energy_above_that_mixture_meV_per_atom": 41}, "structure": {"cell": {"a": 4.992, "b": 6.269, "c": 6.239, "alpha": 68.28, "beta": 89.06, "gamma": 69.02}, "sites": [["Ag", "1a", 0, 0, 0], ["Sr", "1f", 0.5, 0, 0.5], ["W", "2i", 0.2526, 0.4841, 0.831], ["O", "2i", 0.1312, 0.3187, 0.1751], ["O", "2i", 0.2343, 0.2253, 0.7769], ["O", "2i", 0.2946, 0.6813, 0.5599], ["O", "2i", 0.3541, 0.6919, -0.0003]], "relaxed_in": "r²SCAN", "before_relaxation": {"source": "a calculated one from the Alexandria database", "space_group": "P-1", "cell": {"a": 5.118, "b": 6.341, "c": 6.398, "alpha": 68.16, "beta": 88.66, "gamma": 69.06}, "sites": [["Ag", "1a", 0, 0, 0], ["Sr", "1f", 0.5, 0, 0.5], ["W", "2i", 0.253, 0.4818, 0.84], ["O", "2i", 0.1363, 0.3189, 0.1734], ["O", "2i", 0.2375, 0.2232, 0.7779], ["O", "2i", 0.2935, 0.6841, 0.569], ["O", "2i", 0.3515, 0.6895, 0.0035]]}}, "notes_on_the_results": {"notes": ["Through its 6 O, Ag shares edges with 4 W, and corners with 4 Sr and 2 W. Through its 6 O, Sr shares corners with 4 Ag and 8 W. Through its 6 O, W shares edges with 2 Ag and 2 W, and corners with 1 Ag and 4 Sr.", "Without a U, the gap in r²SCAN of a compound with moments on an open d shell can be several times too narrow."]}, "run_times": {"relaxation_and_ground_state": ["The learned potential PET-MAD, first guess at the structure, which DFT may not use (12 atoms): 16 s on 4 vCPUs (Intel Xeon).", "r²SCAN single point (12 atoms, 64 k-points, spin-polarised): 14 s on 4 vCPUs (AMD EPYC).", "r²SCAN single point, 15 runs: from 9 s (12 atoms, 175 k-points, light settings) to 50 s (24 atoms, 315 k-points, spin-polarised) on 16 vCPUs (AMD EPYC), summing to 5.3 min.", "r²SCAN relaxation (12 atoms, 240 k-points, spin-polarised, 8 steps): 34 s on 16 vCPUs (AMD EPYC).", "r²SCAN single point with band energies, 3 runs (24 atoms, spin-polarised): from 21 s (48 k-points, bands at 13 k-points) to 1.7 min (315 k-points, bands at 230 k-points) on 16 vCPUs (AMD EPYC), summing to 3.4 min.", "r²SCAN+SOC single point with band energies (24 atoms, 48 k-points, bands at 13 k-points): 3.5 min on 16 vCPUs (AMD EPYC).", "Together these used 3.4 vCPU-hours."]}}